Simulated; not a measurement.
{"formula": "Ag2CdSnS4", "space_group": "Pc", "property": "Seebeck coefficient against doping and temperature", "of": {"carriers": "holes"}, "method": {"name": "Boltzmann equation at a constant relaxation time, on r²SCAN's bands with spin–orbit coupling and without rVV10", "program": "The DFT code and BoltzTraP2 26.3.1", "known_error": "In our tests on 18 doped crystals with gaps under 1 eV in r²SCAN, it missed 76 measured coefficients by 24 μV/K in the median, and nine in ten by under 100. Our checks add no k-points between the lines that a note describes, so a value can occasionally be off by several times what they show, above all where many bands cross near an edge, as in a supercell."}, "notes": ["Each mass is that of one parabolic band with as many holes and the same conductivity or Seebeck coefficient. Those are of the holes alone, and count the undoped crystal's own among them.", "The values without an axis are for grains of all orientations side by side. In so low a symmetry the axes are the conductivity's principal ones, which are found anew at each doping and temperature.", "While one sign of carrier conducts, the coefficient depends on how the relaxation time changes with energy, and not on its length. The second set of values has scattering in proportion to the density of states, which in doped crystals missed measurements by more, nearly always falling short, and sometimes had the wrong sign.", "Doping only moves the Fermi level in the static crystal's bands, which is crude at 10²¹ per cm³. Phonon drag and polarons are left out, and whether the crystal can be so doped or so heated isn't calculated.", "The remaining notes are on the crystal's structure and ground state.", "r²SCAN+rVV10 puts Cu's and Ag's filled d levels too high, so such a compound's gap is typically 0.6 to 1.1 eV too narrow, and can close."], "caution": "Some of these results are doubtful; see the notes after them.", "structure": {"cell": {"a": 6.73, "b": 7.037, "c": 10.608, "beta": 129.5}, "sites": [["Ag", "2a", 0, 0.1566, 0], ["Ag", "2a", 0.2629, 0.3293, 0.7515], ["Cd", "2a", 0.7474, 0.324, 0.2448], ["Sn", "2a", 0.4981, 0.1742, 0.4981], ["S", "2a", 0.1353, 0.3306, 0.2552], ["S", "2a", 0.3736, 0.1474, 0.9961], ["S", "2a", 0.6271, 0.3324, 0.7421], ["S", "2a", 0.8579, 0.1781, 0.5]], "relaxed_in": "r²SCAN+rVV10", "starting_structure": "a calculated one from the Open Quantum Materials Database"}, "values": {"net_doping_per_cm3": [1e+18, 1e+19, 1e+20, 1e+21], "seebeck_coefficient_microvolt_per_K": {"300 K": [567, 372, 199, 77], "600 K": [689, 492, 299, 130], "900 K": [424, 544, 352, 167]}, "seebeck_coefficient_with_scattering_by_density_of_states_microvolt_per_K": {"300 K": [458, 267, 116, 34], "600 K": [579, 395, 209, 67], "900 K": [-557, 289, 268, 100]}, "seebeck_coefficient_by_axis_microvolt_per_K": {"best conducting": {"300 K": [537, 343, 178, 86], "600 K": [666, 469, 316, 141], "900 K": [445, 559, 366, 178]}, "second": {"300 K": [588, 392, 214, 78], "600 K": [707, 510, 279, 126], "900 K": [415, 530, 338, 161]}, "third": {"300 K": [593, 397, 213, 66], "600 K": [696, 498, 304, 119], "900 K": [408, 543, 350, 160]}}, "conductivity_over_relaxation_time_1e18_per_ohm_m_s": {"300 K": [0.019, 0.19, 1.8, 16], "600 K": [0.017, 0.17, 1.6, 15], "900 K": [0.019, 0.14, 1.4, 12]}, "conductivity_over_relaxation_time_by_axis_1e18_per_ohm_m_s": {"best conducting": {"300 K": [0.026, 0.25, 2.1, 18], "600 K": [0.018, 0.18, 1.7, 17], "900 K": [0.02, 0.16, 1.6, 15]}, "second": {"300 K": [0.017, 0.17, 1.7, 16], "600 K": [0.017, 0.17, 1.7, 14], "900 K": [0.018, 0.14, 1.3, 11]}, "third": {"300 K": [0.015, 0.15, 1.6, 15], "600 K": [0.015, 0.15, 1.5, 13], "900 K": [0.017, 0.13, 1.3, 11]}}, "undoped_seebeck_coefficient_microvolt_per_K": {"600 K": -626, "900 K": -422}, "undoped_seebeck_coefficient_with_scattering_by_density_of_states_microvolt_per_K": {"600 K": -749, "900 K": -484}, "undoped_seebeck_coefficient_by_axis_microvolt_per_K": {"best conducting": {"600 K": -630, "900 K": -416}, "second": {"600 K": -611, "900 K": -421}, "third": {"600 K": -636, "900 K": -429}}, "undoped_conductivity_over_relaxation_time_1e18_per_ohm_m_s": {"600 K": 0.00073, "900 K": 0.027}, "undoped_conductivity_over_relaxation_time_by_axis_1e18_per_ohm_m_s": {"best conducting": {"600 K": 0.00077, "900 K": 0.029}, "second": {"600 K": 0.00072, "900 K": 0.026}, "third": {"600 K": 0.0007, "900 K": 0.026}}, "undoped_carriers_of_each_sign_per_cm3": {"600 K": 4200000000000000.0, "900 K": 1.7e+17}, "fermi_level_below_the_valence_band_top_eV": {"300 K": [-0.1, -0.03, 0.04, 0.17], "600 K": [-0.27, -0.15, -0.02, 0.14], "900 K": [-0.47, -0.29, -0.11, 0.1]}, "conductivity_mass_in_electron_masses": {"300 K": [1.5, 1.5, 1.6, 1.7], "600 K": [1.7, 1.7, 1.7, 1.9], "900 K": [2.0, 2.0, 2.0, 2.3]}, "seebeck_mass_in_electron_masses": {"300 K": [1.8, 1.8, 2.1, 2.7], "600 K": [2.3, 2.3, 2.3, 2.5], "900 K": [2.4, 2.4, 2.4, 2.4]}, "highest_power_factor_over_relaxation_time_1e10_W_per_m_K2_s": {"300 K": 10, "600 K": 25, "900 K": 35}, "doping_at_that_power_factor_per_cm3": {"300 K": 7e+20, "600 K": 7e+20, "900 K": 1e+21}, "seebeck_coefficient_at_that_power_factor_microvolt_per_K": {"300 K": 96, "600 K": 150, "900 K": 170}, "with_a_coefficient_of_at_least_100_microvolt_per_K": {"highest_power_factor_over_relaxation_time_1e10_W_per_m_K2_s": {"300 K": 10}, "doping_at_that_power_factor_per_cm3": {"300 K": 6e+20}, "seebeck_coefficient_at_that_power_factor_microvolt_per_K": {"300 K": 101}}, "gap_of_these_bands_eV": 0.91}, "ground_state": {"method": "r²SCAN+rVV10", "program": "dft", "energy_above_hull_meV_per_atom": 6, "magnetic_order": "none"}, "notes_on_the_results": {"notes": ["The undoped crystal's own electrons and holes change the coefficient by 10 μV/K or more up to 10¹⁸ per cm³ at 900 K, and the second set's often at heavier doping and lower temperature too. Those values hang on the gap, and on giving electrons and holes the same relaxation time. r²SCAN usually makes a gap too narrow. HSE06 gives these bands a gap of 1.59 eV.", "The bands have a gap of 0.91 eV, against a gap of 0.93 eV without spin–orbit coupling.", "Within 0.3 eV of their top, the valence bands have maxima at Γ (one valley), at Γ (one valley, 0.05 eV lower), at Γ (one valley, in one spin–orbit branch, 0.11 eV lower), at the zone-boundary point k = (0, 0.5, 0) (one valley, in one spin–orbit branch, 0.28 eV lower) and further off at other points. Here k is in the reciprocal axes of the conventional cell. Valleys with a barrier of under 15 meV between them count as one. Where the coupling parts the spins, a valley that is named for a point may lie beside it. Where two bands cross, the interpolation can make the crossing look like a valley.", "The sums count the calculated bands' states within 1.2 eV of the band edges, with BoltzTraP2's limit on the Fermi function's argument (fd._FD_XMAX) set to 60. For the second set, our script finds the mean squared velocity at each energy in bins of 0.005 meV, on up to eight randomly shifted k-meshes.", "BoltzTraP2 interpolated the bands from 559 k-points that symmetry leaves distinct, and misses further points near the edges by about 1 meV. The crystal's lattice planes lie up to 8.2 Å apart, so each k-point near a band edge was put on a line of 12 across the zone, at right angles to those planes. As a check, the sums were repeated with lines of half as many, and with a Fourier series that is smoother from one line to the next, each time with other random shifts. That changes the given tables of Seebeck coefficients and conductivities by 2% or less, with a coefficient's size taken as at least 86 μV/K and at most 500.", "The undoped values hang on the gap, and the coefficient above all on the assumption that electrons and holes have the same relaxation time. At 600 K they hold only for a perfect crystal, since a real one's defects can outnumber so few carriers. At 300 K so few carriers cross the gap that they aren't given.", "The highest power factor is sought among the dopings of 10¹⁷ to 10²¹ per cm³ that give the coefficient the carriers' own sign, and leave the Fermi level within 0.5 eV of the gap. At 300 K its coefficient is under 100 μV/K in size, so the carriers' own conduction of heat would leave a poor thermoelectric."]}, "run_times": {"this_property": ["r²SCAN single point (16 atoms, 36 k-points): 19 s on 4 vCPUs (AMD EPYC).", "r²SCAN single point (16 atoms, 96 k-points): 12 s on 16 vCPUs (AMD EPYC).", "r²SCAN single point with band energies (16 atoms, 72 k-points, bands at 127 k-points): 30 s on 16 vCPUs (AMD EPYC).", "r²SCAN single point with band energies (16 atoms, 72 k-points, bands at 5 k-points): 36 s on 4 vCPUs (AMD EPYC).", "r²SCAN+SOC single point with band energies, 4 runs (16 atoms, 48 k-points): from 39 s (bands at 12 k-points) to 88 s (bands at 74 k-points) on 16 vCPUs (AMD EPYC), summing to 3.9 min.", "r²SCAN+SOC single point with band energies, 2 runs (16 atoms, 48 k-points, bands at 210 k-points): 7.9 to 8.9 min each on 16 vCPUs (Intel Xeon).", "BoltzTraP2, band interpolation and Boltzmann transport, 3 runs (16 atoms, 20 bands): from 23 s to 35 s (both of those: 559 irreducible k-points) on 4 vCPUs (AMD EPYC), summing to 90 s.", "BoltzTraP2, band interpolation and search for valleys (16 atoms, 20 bands, 145 irreducible k-points): 10 s on 4 vCPUs (AMD EPYC).", "Together these used 5.9 vCPU-hours."]}}